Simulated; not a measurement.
{"formula": "Sr2GaGe3", "space_group": "Cm", "property": "electric field gradients and quadrupole couplings", "method": {"name": "r²SCAN", "program": "dft", "known_error": "In our tests on 74 crystals, 83 quadrupole couplings of various elements lay typically 10% from the measured ones, and within 25% four times in five, though small ones can be far off."}, "notes": ["The gradients are for atoms at rest. Vzz is the tensor's principal value of largest size. A coupling is the size of eQVzz/h, for the isotope's tabulated quadrupole moment Q (Stone, IAEA, INDC(NDS)-0833, 2021). A site's number counts its element's sites in the structure's order."], "caution": "Some of these results are doubtful; see the notes after them.", "values": {"sites": {"Sr1": {"Vzz_1e21_V_per_m2": 2.12, "asymmetry": 0.13, "isotope": "87Sr", "quadrupole_coupling_size_MHz": 15.6, "highest_NQR_line_MHz": 2.6}, "Sr2": {"Vzz_1e21_V_per_m2": 1.8, "asymmetry": 0.48, "isotope": "87Sr", "quadrupole_coupling_size_MHz": 13.3, "highest_NQR_line_MHz": 2.17}, "Ga": {"Vzz_1e21_V_per_m2": -0.92, "asymmetry": 0.67, "Vzz_axis": "along b", "isotope": "69Ga", "quadrupole_coupling_size_MHz": 3.81, "highest_NQR_line_MHz": 2.04}, "Ge1": {"Vzz_1e21_V_per_m2": 5.98, "asymmetry": 0.97, "isotope": "73Ge", "quadrupole_coupling_size_MHz": 28.4, "highest_NQR_line_MHz": 4.35}, "Ge2": {"Vzz_1e21_V_per_m2": -6.56, "asymmetry": 0.25, "isotope": "73Ge", "quadrupole_coupling_size_MHz": 31.1, "highest_NQR_line_MHz": 5.15}, "Ge3": {"Vzz_1e21_V_per_m2": 4.68, "asymmetry": 0.37, "isotope": "73Ge", "quadrupole_coupling_size_MHz": 22.2, "highest_NQR_line_MHz": 3.66}}}, "structure": {"cell": {"a": 12.355, "b": 4.174, "c": 7.228, "beta": 125.63}, "sites": [["Sr", "2a", 0, 0, 0], ["Sr", "2a", 0.4975, 0, 0.4965], ["Ga", "2a", 0.2109, 0, 0.879], ["Ge", "2a", 0.2916, 0, 0.6266], ["Ge", "2a", 0.7062, 0, 0.3707], ["Ge", "2a", 0.7861, 0, 0.1167]], "relaxed_in": "r²SCAN", "starting_structure": "a calculated one from the Alexandria database"}, "ground_state": {"method": "r²SCAN", "program": "dft", "energy_above_hull_meV_per_atom": 23, "magnetic_order": "none"}, "notes_on_the_results": {"notes": ["By Löwdin's projections, Ga's p orbital along the axis of Vzz holds 0.70 electrons, and the two across it 0.75 each on average. These counts move charge from anions to cations, so they compare only between sites with like neighbours, and to about 0.03 electron. In our tests an imbalance of under 0.2 electron followed the gradient poorly.", "At Sr1, Sr2, Ge1, Ge2 and Ge3, a coarser mesh of k-points may change the gradient by up to a quarter, or by 0.04 × 10²¹ V/m² where it is small.", "Where the asymmetry is near 1, Vzz's sign and axis say little.", "The remaining notes are on the crystal's structure and ground state.", "The crystal's relaxation moved far from the starting structure."]}, "run_times": {"this_property": ["r²SCAN single point with electric field gradients, 2 runs (6 atoms): 17 s (1,215 k-points) and 36 s (2,560 k-points) on 16 vCPUs (AMD EPYC).", "r²SCAN single point (6 atoms, 576 k-points): 37 s on 4 vCPUs (AMD EPYC).", "Together these used 17 vCPU-minutes."]}}